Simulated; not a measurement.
{"formula": "Pd8Al", "space_group": "I4/mmm", "property": "orbital make-up of the electronic states", "method": {"name": "r²SCAN, with Löwdin's projections of the states", "program": "our DFT code", "known_error": "In our tests on 61 crystals, our DFT code and VASP agreed within 0.05 eV on a centre and 1 point on a share nine times in ten, but another choice of orbitals often changes a share by 10 to 60% of itself, and typically moves a centre by 0.1 eV, or by 0.3 for an early metal's d and 0.7 for a metal's p."}, "notes": ["Our DFT code projects the states on free atoms' orbitals, made orthogonal by Löwdin's method, and our own script averages over energy, so counts and shares are approximate.", "A shell's centre is the mean energy of the middle 80% of its filled states, over all its element's atoms, and its marks are the means around their 10% and 90% points. Its count includes its share of the bonds, so a formally empty shell has one too.", "Energies are from the Fermi level, and states are counted down to −12 eV, or −17 for Al 3p. A shell may have gaps between its marks, so its centre is a mean and needn't be a level. Weight in a distant band can pull a mark far out, and the centre too.", "Densities of states are of both spins, and are converged to about 5%, except beside narrow peaks and in dips. Those at the Fermi level are averaged over about 0.1 eV, so beside a steep edge they take in its tail.", "The rest of the states lies in shells that aren't named, such as most elements' outer s, or in no orbital, as between the atoms. Most metals' empty p shells aren't projected on, so their neighbours' counts and shares take in part of that weight."], "structure": {"cell": {"a": 8.271, "c": 3.871}, "sites": [["Pd", "8h", 0.3367, 0.3367, 0], ["Pd", "8i", 0.3298, 0, 0], ["Al", "2a", 0, 0, 0]], "relaxed_in": "r²SCAN", "starting_structure": "a calculated one from the Alexandria database"}, "values": {"filled_shells": {"Pd 4d": {"electrons_per_atom": 9.3, "centre_eV": -2.64, "lower_mark_eV": -4.7, "upper_mark_eV": -0.6}, "Al 3p": {"electrons_per_atom": 1.9, "centre_eV": -3.92, "lower_mark_eV": -5.5, "upper_mark_eV": -1.3}}, "states_at_the_fermi_level_per_eV_per_atom": 1.16, "mean_states_per_eV_per_atom_in_ranges_from_the_fermi_level": {"−1.5 to 0 eV": 1.6, "−0.3 to 0 eV": 1.21, "0 to 0.3 eV": 0.76, "0 to 1.5 eV": 0.39}, "shares_at_the_fermi_level_percent": {"Pd 4d": 92, "Al 3p": 1, "the rest": 6}, "states_at_the_fermi_level_per_eV_per_atom_of_its_element": {"Pd 4d": 1.21, "Al 3p": 0.16}}, "ground_state": {"method": "r²SCAN", "program": "our DFT code", "energy_above_hull_meV_per_atom": 7, "magnetic_order": "none"}, "notes_on_the_results": {"notes": ["Within 1.5 eV of the Fermi level the density of states, per eV and atom and averaged over about 0.1 eV, is highest (2.15) at −0.75 eV. Within 1.5 eV of the Fermi level it is lowest (0.27) at the upper end of that range."]}, "run_times": {"this_property": ["Our DFT code, r²SCAN single point with density of states (9 atoms, 10×10×10 k-mesh, 19×19×19 k-mesh for the density of states): 32 s on 16 vCPUs (AMD EPYC)."]}}